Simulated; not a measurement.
{"formula": "HfIr6Si4", "space_group": "P-6m2", "property": "relaxed structure and formation energy", "method": {"name": "r²SCAN", "program": "our DFT code", "known_error": "On alloys and other crystals with few anions or none in our tests, it missed measured formation enthalpies by 0.05 eV per atom and volumes by 1.5% on average. Its competing phases and elements may have used any of our builds. Put on one zero, their energies agreed within 0.13 meV per atom in nine of ten, but about one magnetic run in fifty ended in another state."}, "notes": ["A learned potential took the relaxation's first steps, and DFT finished it. No distortion of lower symmetry was looked for, except any that an order of spins or orbitals brings, so the crystal may be unstable against one.", "The values with spin–orbit coupling rest on a further run, with no atom moved. All the others leave it out. In our tests on six compounds, our DFT code and VASP differed by 0.01 eV per atom on average in the coupling's effect on the formation energy.", "The hull is built from a list of measured and predicted phases of these elements, in the same method. Most of those were relaxed by a learned potential and then loosely by DFT, which in a few left the potential's cell as it was.", "In our tests the cohesive energies of 22 transition metals missed by 0.4 eV per atom on average, and a compound carries its elements' errors in proportion.", "The states at the Fermi level are averaged over about 0.1 eV.", "A label such as Ir1 counts that element's sites, in the structure's order.", "The formation energy is relative to hcp Hf, fcc Ir and diamond Si.", "Our list of phases has no other structure of this formula, so none was compared."], "structure": {"cell": {"a": 6.961, "c": 3.764}, "sites": [["Hf", "1a", 0, 0, 0], ["Ir", "3j", 0.5325, 0.4675, 0], ["Ir", "3k", 0.193, 0.807, 0.5], ["Si", "1c", "1/3", "2/3", 0], ["Si", "3k", 0.8037, 0.1963, 0.5]], "relaxed_in": "r²SCAN", "before_relaxation": {"source": "a guess, made by putting other elements into another crystal's structure, and relaxing or resizing it with learned potentials", "space_group": "P-6m2", "cell": {"a": 6.911, "c": 3.808}, "sites": [["Hf", "1a", 0, 0, 0], ["Ir", "3j", 0.5315, 0.4685, 0], ["Ir", "3k", 0.1944, 0.8056, 0.5], ["Si", "1c", "1/3", "2/3", 0], ["Si", "3k", 0.8028, 0.1972, 0.5]]}}, "values": {"formation_energy_eV_per_atom": -0.802, "energy_above_hull_meV_per_atom": 23, "cohesive_energy_eV_per_atom": 6.96, "band_gap_eV": 0.0, "states_at_fermi_level_per_eV_per_atom": 0.41, "unenhanced_sommerfeld_coefficient_mJ_per_K2_per_mol_of_atoms": 0.97, "density_g_per_cm3": 15.18, "volume_Å3_per_atom": 14.36, "magnetic_order": "none", "formation_energy_with_spin_orbit_eV_per_atom": -0.774, "band_gap_with_spin_orbit_eV": 0.0, "states_at_fermi_level_with_spin_orbit_per_eV_per_atom": 0.42, "dimensions_of_bonding": 3, "is_polar": false, "nearest_neighbours_Å": {"Ir–Si": 2.35, "Hf–Ir": 2.99}, "neighbours": {"Hf": "6 Ir at 2.99 Å, 6 Si at 3.02 Å and 2 Hf at 3.76 Å [6 more Ir at 3.50 Å]", "Ir1": "5 Si (1 at 2.40 and 4 at 2.49 Å) and 6 Ir (2 at 2.80 and 4 at 2.85 Å)", "Ir2": "4 Si (2 at 2.35 and 2 at 2.53 Å), 6 Ir (4 at 2.85 and 2 at 2.93 Å) and 2 Hf at 2.99 Å [distorted cuboctahedron]", "Si1": "9 Ir (3 at 2.40 and 6 at 2.53 Å) [tricapped trigonal prism]", "Si2": "6 Ir (2 at 2.35 and 4 at 2.49 Å), 2 Si at 2.86 Å and 2 Hf at 3.02 Å"}, "lowest_mixture_of_other_formulas": [{"formula": "Ir3Si2", "space_group": "P-3m1", "share_of_atoms": 0.455, "formation_energy_eV_per_atom": -0.68, "structure_is_by_analogy": true}, {"formula": "Hf3Ir7Si4", "space_group": "C2/m", "share_of_atoms": 0.424, "formation_energy_eV_per_atom": -1.008, "structure_is_by_analogy": true}, {"formula": "IrSi", "space_group": "Pnma", "share_of_atoms": 0.121, "formation_energy_eV_per_atom": -0.731, "structure_is_from": "the Materials Project"}], "energy_above_that_mixture_meV_per_atom": 23}, "notes_on_the_results": {"notes": ["The relaxed crystal is itself among the listed phases, one built by analogy with a form of HfRh₆Si₄.", "No lower state came from starting with parallel spins."]}, "run_times": {"relaxation_and_ground_state": ["The learned potential PET-MAD, first guess at the structure, which DFT may not use (11 atoms): 13 s on 4 vCPUs (AMD EPYC).", "Our DFT code, r²SCAN single point, 5 runs (11 atoms): from 11 s (250 k-points, light settings) to 22 s (637 k-points) on 4 vCPUs (AMD EPYC), summing to 84 s.", "Our DFT code, r²SCAN relaxation (11 atoms, 360 k-points, 5 steps): 13 s on 16 vCPUs (AMD EPYC).", "Our DFT code, r²SCAN single point with band energies (11 atoms, 396 k-points, bands at 148 k-points): 14 s on 16 vCPUs (AMD EPYC).", "Our DFT code, r²SCAN single point with density of states (11 atoms, 200 k-points, 1,600-point k-mesh for the density of states): 25 s on 4 vCPUs (AMD EPYC).", "Our DFT code, r²SCAN+SOC single point with density of states (11 atoms, 200 k-points, 1,600-point k-mesh for the density of states): 35 s on 16 vCPUs (AMD EPYC).", "Together these used 25 vCPU-minutes."]}}